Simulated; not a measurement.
{"formula": "Nb4VSi3", "space_group": "I4/mcm", "property": "orbital make-up of the electronic states", "method": {"name": "r²SCAN, with Löwdin's projections of the states", "program": "our DFT code", "known_error": "In our tests on 61 crystals, our DFT code and VASP agreed within 0.05 eV on a centre and 1 point on a share nine times in ten, but another choice of orbitals often changes a share by 10 to 60% of itself, and typically moves a centre by 0.1 eV, or by 0.3 for an early metal's d and 0.7 for a metal's p."}, "notes": ["Our DFT code projects the states on free atoms' orbitals, made orthogonal by Löwdin's method, and our own script averages over energy, so counts and shares are approximate.", "A shell's centre is the mean energy of the middle 80% of its filled states, over all its element's atoms, and its marks are the means around their 10% and 90% points. Its count includes its share of the bonds, so a formally empty shell has one too.", "Energies are from the Fermi level, and states are counted down to −17 eV. A shell may have gaps between its marks, so its centre is a mean and needn't be a level. Weight in a distant band can pull a mark far out, and the centre too.", "Densities of states are of both spins, and are converged to about 5%, except beside narrow peaks and in dips. Those at the Fermi level are averaged over about 0.1 eV, so beside a steep edge they take in its tail.", "The rest of the states lies in shells that aren't named, such as most elements' outer s, or in no orbital, as between the atoms. Most metals' empty p shells aren't projected on, so their neighbours' counts and shares take in part of that weight."], "caution": "The crystal's structure or ground state is in some doubt; see the notes after the results.", "values": {"filled_shells": {"Nb 4d": {"electrons_per_atom": 4.4, "centre_eV": -2.49, "lower_mark_eV": -6.0, "upper_mark_eV": -0.6}, "V 3d": {"electrons_per_atom": 3.9, "centre_eV": -1.77, "lower_mark_eV": -4.0, "upper_mark_eV": -0.4}, "Si 3p": {"electrons_per_atom": 2.9, "centre_eV": -3.67, "lower_mark_eV": -6.1, "upper_mark_eV": -1.8}}, "states_at_the_fermi_level_per_eV_per_atom": 0.41, "mean_states_per_eV_per_atom_in_ranges_from_the_fermi_level": {"−1.5 to 0 eV": 0.69, "−0.3 to 0 eV": 0.5, "0 to 0.3 eV": 0.54, "0 to 1.5 eV": 0.61}, "shares_at_the_fermi_level_percent": {"Nb 4d": 63, "V 3d": 21, "Si 3p": 8, "the rest": 8}, "states_at_the_fermi_level_per_eV_per_atom_of_its_element": {"Nb 4d": 0.52, "V 3d": 0.68, "Si 3p": 0.092}}, "structure": {"cell": {"a": 9.955, "c": 4.945}, "sites": [["Nb", "16k", 0.0791, 0.2202, 0], ["V", "4b", 0, 0.5, 0.25], ["Si", "4a", 0, 0, 0.25], ["Si", "8h", 0.1567, 0.6567, 0]], "relaxed_in": "r²SCAN", "starting_structure": "a calculated one from the Alexandria database"}, "ground_state": {"method": "r²SCAN", "program": "our DFT code", "energy_above_hull_meV_per_atom": 10, "magnetic_order": "antiferromagnetic", "kind_of_order_is_decided_in_this_method": false}, "notes_on_the_results": {"notes": ["Within 1.5 eV of the Fermi level the density of states, per eV and atom and averaged over about 0.1 eV, is highest (1.19) at −1.40 eV. It stays above half of that from −1.88 to −1.12 eV, which reaches beyond those 1.5 eV. Within 1.5 eV of the Fermi level it is lowest (0.39) at −0.05 eV.", "The remaining notes are on the crystal's structure and ground state.", "The magnetic order is undecided, since the lowest states are too close to rank with confidence. Only some starts reach its moments, and DFT often gives such a metal moments that the real one lacks, so this one's may not be real."]}, "run_times": {"this_property": ["Our DFT code, r²SCAN single point with density of states (16 atoms, 8×8×8 k-mesh, 15×15×15 k-mesh for the density of states, spin-polarised): 3.6 min on 16 vCPUs (AMD EPYC)."]}}